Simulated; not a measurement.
{"series": "the reactions of one O vacancy (at O107, a vacancy of O) in a stack of Al₂O₃ on In-terminated InP(001), by the reagent", "what_changes": "the reagent", "about": "These values are gathered from the members' own records, and the series may have further members that aren't given here. A pair of members is compared in the methods that have both. The methods disagree on it if two put it in opposite orders, each by more than any stated margin, and it's otherwise too close to tell if one is within that margin. Signs are counted likewise. A percentage is null where the mean size is within the margin. Agreement between methods doesn't show that they're right.", "quantities": [{"quantity": "the barrier from the start, in eV", "methods_and_checks": [{"for": ["H that leaves", "a proton that strips its H"], "about": "Plane-wave PAW DFT, with waves that fade out about a cutoff of 510 eV and end at 561, the one k-point (¼, ¼, ¼) and 0.01 eV of Gaussian smearing. A learned potential proposed each route, and r²SCAN and HSE06 each relaxed its ends and its elastic band, unless a member's note says otherwise. The other hybrids are single points on HSE06's path, and the other functionals on r²SCAN's. Each member has its own lowest route, so the partner atoms can differ, as well as what the series changes. A route has a start and an end. Each is this route's own local minimum, with the reactants or the products side by side, and their lowest form can lie well under it. Against 10 measured activation energies of H₂'s reaction with dangling bonds and of the H's loss, with zero-point terms, HSE06 was 0.35 eV off on average (16% of their size). That missed our marks, but beat predicting no change between like cases. The others' mean misses were: HISS 0.36 eV (17%), r²SCAN 0.39 eV (18%). At the Si and Ge of a channel, its barriers counted from H₂ in the gas were on average 0.33 eV too low (21%), and its energies to free an H atom 0.48 eV too high (18%). Some of the measured barriers count from H₂ dissolved in the oxide, which could move that first error by 0.1 eV (6%) either way. Those are all in Si, SiGe, SiC or SiO₂, and no other material's, passivant's or step's energy was checked. On Al₂O₃ on In-terminated InP(001): The disorder of so small a cell leaves a built-in field of about 0.5 V/nm in the film, in HSE06, which shifts its levels with depth."}, {"for": ["H₂"], "about": "Plane-wave PAW DFT, with waves that fade out about a cutoff of 510 eV and end at 561, the one k-point (¼, ¼, ¼) and 0.01 eV of Gaussian smearing. A learned potential proposed each route, and r²SCAN and HSE06 each relaxed its ends and its elastic band, unless a member's note says otherwise. The other hybrids are single points on HSE06's path, and the other functionals on r²SCAN's. Each member has its own lowest route, so the partner atoms can differ, as well as what the series changes. A route has a start and an end. Each is this route's own local minimum, with the reactants or the products side by side, and their lowest form can lie well under it. A site alone was relaxed once from the clean stack's structure, with no search for lower forms. Against 10 measured activation energies of H₂'s reaction with dangling bonds and of the H's loss, with zero-point terms, HSE06 was 0.35 eV off on average (16% of their size). That missed our marks, but beat predicting no change between like cases. The others' mean misses were: HISS 0.36 eV (17%), r²SCAN 0.39 eV (18%). At the Si and Ge of a channel, its barriers counted from H₂ in the gas were on average 0.33 eV too low (21%), and its energies to free an H atom 0.48 eV too high (18%). Some of the measured barriers count from H₂ dissolved in the oxide, which could move that first error by 0.1 eV (6%) either way. Those are all in Si, SiGe, SiC or SiO₂, and no other material's, passivant's or step's energy was checked. On Al₂O₃ on In-terminated InP(001): The disorder of so small a cell leaves a built-in field of about 0.5 V/nm in the film, in HSE06, which shifts its levels with depth."}], "members": [{"member": "H that leaves", "note": "The step is H in the O vacancy → the vacancy + H on a nearby anion, in a cell of charge +1. In r²SCAN another route's end, with the products placed otherwise, lies 1.03 eV under this one's, so the barrier from there is that much higher.", "HSE06": 1.33, "HISS": 1.5}, {"member": "H₂", "note": "The step is the O vacancy + H₂ → 2 H on its cations. In r²SCAN another route's end, with the products placed otherwise, lies 0.06 eV under this one's, so the barrier from there is that much higher. The two paths differ in whether In97–O112 and P94–In97 change, so some of the functionals' spread may come from that.", "HSE06": 0.98, "HISS": 1.03, "r²SCAN": 0.9, "r²SCAN+rVV10": 0.91, "RPBE": 0.95}, {"member": "a proton that strips its H", "note": "The step is H in the O vacancy + H on a nearby anion → the vacancy + H₂, in a cell of charge +2. In r²SCAN another route's start, with the reactants placed otherwise, lies 0.37 eV under this one's, so the barrier from there is that much higher.", "HSE06": 2.42, "HISS": 2.56, "r²SCAN": 2.36}], "agreement": {"margin": 0.05, "all methods": {"on_each_member's_sign": {"agree": 3, "disagree": 0}, "on_each_pair's_order": {"agree": 3, "disagree": 0}}, "HISS against HSE06": {"on_each_member's_sign": {"agree": 3, "disagree": 0}, "on_each_pair's_order": {"agree": 3, "disagree": 0}, "mean_difference": 0.12, "mean_absolute_difference_as_percent_of_the_mean_size": 7.6, "mean_absolute_difference_in_changes_between_members_as_percent_of_their_mean_size": 8.3}, "r²SCAN against HSE06": {"on_each_member's_sign": {"agree": 2, "disagree": 0}, "on_each_pair's_order": {"agree": 1, "disagree": 0}, "mean_difference": -0.07, "mean_absolute_difference_as_percent_of_the_mean_size": 4.1, "mean_absolute_difference_in_changes_between_members_as_percent_of_their_mean_size": 1.4}}}, {"quantity": "the reverse barrier, in eV", "methods_and_checks": [{"for": ["H₂"], "about": "Plane-wave PAW DFT, with waves that fade out about a cutoff of 510 eV and end at 561, the one k-point (¼, ¼, ¼) and 0.01 eV of Gaussian smearing. A learned potential proposed each route, and r²SCAN and HSE06 each relaxed its ends and its elastic band, unless a member's note says otherwise. The other hybrids are single points on HSE06's path, and the other functionals on r²SCAN's. Each member has its own lowest route, so the partner atoms can differ, as well as what the series changes. A route has a start and an end. Each is this route's own local minimum, with the reactants or the products side by side, and their lowest form can lie well under it. A site alone was relaxed once from the clean stack's structure, with no search for lower forms. Against 10 measured activation energies of H₂'s reaction with dangling bonds and of the H's loss, with zero-point terms, HSE06 was 0.35 eV off on average (16% of their size). That missed our marks, but beat predicting no change between like cases. The others' mean misses were: HISS 0.36 eV (17%), r²SCAN 0.39 eV (18%). At the Si and Ge of a channel, its barriers counted from H₂ in the gas were on average 0.33 eV too low (21%), and its energies to free an H atom 0.48 eV too high (18%). Some of the measured barriers count from H₂ dissolved in the oxide, which could move that first error by 0.1 eV (6%) either way. Those are all in Si, SiGe, SiC or SiO₂, and no other material's, passivant's or step's energy was checked. On Al₂O₃ on In-terminated InP(001): The disorder of so small a cell leaves a built-in field of about 0.5 V/nm in the film, in HSE06, which shifts its levels with depth."}, {"for": ["a proton that strips its H"], "about": "Plane-wave PAW DFT, with waves that fade out about a cutoff of 510 eV and end at 561, the one k-point (¼, ¼, ¼) and 0.01 eV of Gaussian smearing. A learned potential proposed each route, and r²SCAN and HSE06 each relaxed its ends and its elastic band, unless a member's note says otherwise. The other hybrids are single points on HSE06's path, and the other functionals on r²SCAN's. Each member has its own lowest route, so the partner atoms can differ, as well as what the series changes. A route has a start and an end. Each is this route's own local minimum, with the reactants or the products side by side, and their lowest form can lie well under it. Against 10 measured activation energies of H₂'s reaction with dangling bonds and of the H's loss, with zero-point terms, HSE06 was 0.35 eV off on average (16% of their size). That missed our marks, but beat predicting no change between like cases. The others' mean misses were: HISS 0.36 eV (17%), r²SCAN 0.39 eV (18%). At the Si and Ge of a channel, its barriers counted from H₂ in the gas were on average 0.33 eV too low (21%), and its energies to free an H atom 0.48 eV too high (18%). Some of the measured barriers count from H₂ dissolved in the oxide, which could move that first error by 0.1 eV (6%) either way. Those are all in Si, SiGe, SiC or SiO₂, and no other material's, passivant's or step's energy was checked. On Al₂O₃ on In-terminated InP(001): The disorder of so small a cell leaves a built-in field of about 0.5 V/nm in the film, in HSE06, which shifts its levels with depth."}], "members": [{"member": "H₂", "note": "The step is the O vacancy + H₂ → 2 H on its cations. In r²SCAN another route's end, with the products placed otherwise, lies 0.06 eV under this one's, so the barrier from there is that much higher. The two paths differ in whether In97–O112 and P94–In97 change, so some of the functionals' spread may come from that.", "HSE06": 1.09, "HISS": 1.27, "r²SCAN": 1.03, "r²SCAN+rVV10": 1.01, "RPBE": 0.94}, {"member": "a proton that strips its H", "note": "The step is H in the O vacancy + H on a nearby anion → the vacancy + H₂, in a cell of charge +2. In r²SCAN another route's start, with the reactants placed otherwise, lies 0.37 eV under this one's, so the barrier from there is that much higher.", "HSE06": 0.82, "HISS": 0.89, "r²SCAN": 0.85}], "agreement": {"margin": 0.05, "all methods": {"on_each_member's_sign": {"agree": 2, "disagree": 0}, "on_each_pair's_order": {"agree": 1, "disagree": 0}}, "HISS against HSE06": {"on_each_member's_sign": {"agree": 2, "disagree": 0}, "on_each_pair's_order": {"agree": 1, "disagree": 0}, "mean_difference": 0.125, "mean_absolute_difference_as_percent_of_the_mean_size": 13.1, "mean_absolute_difference_in_changes_between_members_as_percent_of_their_mean_size": 40.7}, "r²SCAN against HSE06": {"on_each_member's_sign": {"agree": 2, "disagree": 0}, "on_each_pair's_order": {"agree": 1, "disagree": 0}, "mean_difference": -0.015, "mean_absolute_difference_as_percent_of_the_mean_size": 4.7, "mean_absolute_difference_in_changes_between_members_as_percent_of_their_mean_size": 33.3}}}, {"quantity": "the reaction energy, in eV", "methods_and_checks": [{"for": ["H₂"], "about": "Plane-wave PAW DFT, with waves that fade out about a cutoff of 510 eV and end at 561, the one k-point (¼, ¼, ¼) and 0.01 eV of Gaussian smearing. A learned potential proposed each route, and r²SCAN and HSE06 each relaxed its ends and its elastic band, unless a member's note says otherwise. The other hybrids are single points on HSE06's path, and the other functionals on r²SCAN's. Each member has its own lowest route, so the partner atoms can differ, as well as what the series changes. A route has a start and an end. Each is this route's own local minimum, with the reactants or the products side by side, and their lowest form can lie well under it. A site alone was relaxed once from the clean stack's structure, with no search for lower forms. Against 10 measured activation energies of H₂'s reaction with dangling bonds and of the H's loss, with zero-point terms, HSE06 was 0.35 eV off on average (16% of their size). That missed our marks, but beat predicting no change between like cases. The others' mean misses were: HISS 0.36 eV (17%), r²SCAN 0.39 eV (18%). At the Si and Ge of a channel, its barriers counted from H₂ in the gas were on average 0.33 eV too low (21%), and its energies to free an H atom 0.48 eV too high (18%). Some of the measured barriers count from H₂ dissolved in the oxide, which could move that first error by 0.1 eV (6%) either way. Those are all in Si, SiGe, SiC or SiO₂, and no other material's, passivant's or step's energy was checked. On Al₂O₃ on In-terminated InP(001): The disorder of so small a cell leaves a built-in field of about 0.5 V/nm in the film, in HSE06, which shifts its levels with depth."}, {"for": ["a proton that strips its H"], "about": "Plane-wave PAW DFT, with waves that fade out about a cutoff of 510 eV and end at 561, the one k-point (¼, ¼, ¼) and 0.01 eV of Gaussian smearing. A learned potential proposed each route, and r²SCAN and HSE06 each relaxed its ends and its elastic band, unless a member's note says otherwise. The other hybrids are single points on HSE06's path, and the other functionals on r²SCAN's. Each member has its own lowest route, so the partner atoms can differ, as well as what the series changes. A route has a start and an end. Each is this route's own local minimum, with the reactants or the products side by side, and their lowest form can lie well under it. Against 10 measured activation energies of H₂'s reaction with dangling bonds and of the H's loss, with zero-point terms, HSE06 was 0.35 eV off on average (16% of their size). That missed our marks, but beat predicting no change between like cases. The others' mean misses were: HISS 0.36 eV (17%), r²SCAN 0.39 eV (18%). At the Si and Ge of a channel, its barriers counted from H₂ in the gas were on average 0.33 eV too low (21%), and its energies to free an H atom 0.48 eV too high (18%). Some of the measured barriers count from H₂ dissolved in the oxide, which could move that first error by 0.1 eV (6%) either way. Those are all in Si, SiGe, SiC or SiO₂, and no other material's, passivant's or step's energy was checked. On Al₂O₃ on In-terminated InP(001): The disorder of so small a cell leaves a built-in field of about 0.5 V/nm in the film, in HSE06, which shifts its levels with depth."}], "members": [{"member": "H₂", "note": "The step is the O vacancy + H₂ → 2 H on its cations. In r²SCAN another route's end, with the products placed otherwise, lies 0.06 eV under this one's, so the barrier from there is that much higher. The two paths differ in whether In97–O112 and P94–In97 change, so some of the functionals' spread may come from that.", "HSE06": -0.1, "HISS": -0.24, "r²SCAN": -0.12, "r²SCAN+rVV10": -0.1, "RPBE": 0.01}, {"member": "a proton that strips its H", "note": "The step is H in the O vacancy + H on a nearby anion → the vacancy + H₂, in a cell of charge +2. In r²SCAN another route's start, with the reactants placed otherwise, lies 0.37 eV under this one's, so the barrier from there is that much higher.", "HSE06": 1.6, "HISS": 1.67, "r²SCAN": 1.51}], "agreement": {"margin": 0.05, "all methods": {"on_each_member's_sign": {"agree": 1, "disagree": 0, "too_close_to_tell": 1}, "on_each_pair's_order": {"agree": 1, "disagree": 0}}, "HISS against HSE06": {"on_each_member's_sign": {"agree": 2, "disagree": 0}, "on_each_pair's_order": {"agree": 1, "disagree": 0}, "mean_difference": -0.035, "mean_absolute_difference_as_percent_of_the_mean_size": 12.4, "mean_absolute_difference_in_changes_between_members_as_percent_of_their_mean_size": 12.4}, "r²SCAN against HSE06": {"on_each_member's_sign": {"agree": 2, "disagree": 0}, "on_each_pair's_order": {"agree": 1, "disagree": 0}, "mean_difference": -0.055, "mean_absolute_difference_as_percent_of_the_mean_size": 6.5, "mean_absolute_difference_in_changes_between_members_as_percent_of_their_mean_size": 4.1}}}]}